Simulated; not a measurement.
{"formula": "CaBi2IrO8", "space_group": "Cmmm", "property": "relaxed structure and formation energy", "method": {"name": "r²SCAN", "program": "The DFT code, and the DFT code for spin–orbit coupling, in r²SCAN's locally collinear form", "known_error": "On oxides and halides in our tests, it missed measured formation enthalpies by 0.07 eV per atom and volumes by 1% on average. Its competing phases and elements may have used one too. Put on one zero, their energies agreed within 0.13 meV per atom in nine of ten, but about one magnetic run in fifty ended in another state."}, "notes": ["The hull is built from a list of measured and predicted phases of these elements, in the same method. Most of those were relaxed by a learned potential and then loosely by DFT, which in a few left the potential's cell as it was.", "In our tests the cohesive energies of 22 transition metals missed by 0.4 eV per atom on average, and a compound carries its elements' errors in proportion.", "Without spin–orbit coupling, which lowers free atoms of Tl, Pb, Bi and Po, the cohesive energy is too high.", "A label such as O1 counts that element's sites, in the structure's order.", "The formation energy is relative to fcc Ca, rhombohedral Bi, fcc Ir and O₂ molecules.", "Our list of phases has no other structure of this formula, so none was compared.", "Without a U, r²SCAN can turn an insulating oxide or halide with moments into a metal.", "The magnetic orders were compared without spin–orbit coupling, which is strong on Ir, and can change which is lowest.", "r²SCAN can give a metal moments that are too large, or that the real one lacks, and can choose the wrong order."], "caution": "Some of these results are doubtful; see the notes after them.", "values": {"formation_energy_eV_per_atom": -1.295, "energy_above_hull_meV_per_atom": 82, "cohesive_energy_eV_per_atom": 4.34, "band_gap_eV": 0.0, "states_at_fermi_level_per_eV_per_atom": 0.11, "unenhanced_sommerfeld_coefficient_mJ_per_K2_per_mol_of_atoms": 0.27, "density_g_per_cm3": 7.88, "volume_Å3_per_atom": 13.67, "magnetic_order": "antiferromagnetic", "kind_of_order_is_decided_in_this_method": true, "net_moment_μB_per_formula_unit": 0.0, "formation_energy_with_spin_orbit_eV_per_atom": -1.226, "band_gap_with_spin_orbit_eV": 0.0, "states_at_fermi_level_with_spin_orbit_per_eV_per_atom": 0.1, "dimensions_of_bonding": 3, "is_polar": false, "nearest_neighbours_Å": {"Ir–O": 1.94, "Bi–O": 2.14, "Ca–O": 2.23}, "neighbours": {"Ca": "6 O (2 at 2.23 and 4 at 2.32 Å) [CaO₆ octahedron, angles 68 to 112°]", "Bi": "6 O (2 at 2.14, 2 at 2.16 and 2 at 2.31 Å) [BiO₆ octahedron, angles 73 to 100°]", "Ir": "6 O (2 at 1.94 and 4 at 1.95 Å) [IrO₆ octahedron, angles 83 to 97°]", "O1": "2 Bi at 2.14 Å and 1 Ca at 2.23 Å", "O2": "1 Ir at 1.94 Å and 2 Bi at 2.31 Å", "O3": "1 Ir at 1.95 Å, 1 Bi at 2.16 Å and 1 Ca at 2.32 Å"}, "shortest_distances_of_other_pairs_Å": {"Bi–Bi": 3.38, "Ca–Ir": 3.4, "Bi–Ir": 3.83, "Ca–Bi": 3.84}, "lowest_mixture_of_other_formulas": [{"formula": "Bi3IrO7", "space_group": "P-1", "share_of_atoms": 0.458, "formation_energy_eV_per_atom": -1.172, "structure_is_by_analogy": true}, {"formula": "Ca2Bi2O7", "space_group": "Imma", "share_of_atoms": 0.229, "formation_energy_eV_per_atom": -1.86, "structure_is_by_analogy": true}, {"formula": "Ca2Ir2O7", "space_group": "Fd-3m", "share_of_atoms": 0.229, "formation_energy_eV_per_atom": -1.795, "structure_is_from": "Alexandria"}, {"formula": "O2", "space_group": "C2/m", "share_of_atoms": 0.083, "formation_energy_eV_per_atom": -0.028, "structure_is_from": "the Materials Project"}], "energy_above_that_mixture_meV_per_atom": 82}, "structure": {"cell": {"a": 6.872, "b": 7.02, "c": 6.799}, "sites": [["Ca", "2a", 0, 0, 0], ["Bi", "4l", 0, 0.5, 0.2518], ["Ir", "2d", 0, 0, 0.5], ["O", "4i", 0, 0.3179, 0], ["O", "4j", 0, 0.2759, 0.5], ["O", "8o", 0.1878, 0, 0.2841]], "relaxed_in": "r²SCAN", "before_relaxation": {"source": "a calculated one from the Alexandria database", "space_group": "P2/m", "cell": {"a": 5.028, "b": 6.858, "c": 5.053, "beta": 90.92}, "sites": [["Ca", "1a", 0, 0, 0], ["Bi", "2l", 0.5, 0.2512, 0.5], ["Ir", "1b", 0, 0.5, 0], ["O", "2m", 0.2969, 0, 0.6643], ["O", "2n", 0.2295, 0.5, 0.7012], ["O", "4o", 0.2111, 0.289, 0.1575]]}}, "notes_on_the_results": {"notes": ["DFT reaches this structure both by itself and after a learned potential has taken the relaxation's first steps. No distortion of lower symmetry was looked for, except any that an order of spins or orbitals brings, so the crystal may be unstable against one.", "The values with spin–orbit coupling rest on a further run, with no atom moved and the spins started along c. All the others leave it out. In our tests on four compounds of Pb, formation energies lay 0.12 eV per atom below measured enthalpies on average without the coupling, and 0.03 below with it. The states vary steeply with energy near the Fermi level, so their average can be far from the density at that level itself.", "The states at the Fermi level are averaged over about 0.1 eV. Its bands overlap so little that this average may be what gives it most of them, so they and the Sommerfeld coefficient are only rough.", "The crystal's relaxation began in space group P2/m with 12 atoms in the primitive cell, and ended within 0.03 Å of the higher symmetry of space group Cmmm.", "Through its 6 O, Ca shares edges with 2 Ir, and corners with 8 Bi. Through its 6 O, Bi shares edges with 2 Bi, and corners with 4 Ca and 4 Ir. Through its 6 O, Ir shares edges with 2 Ca, and corners with 8 Bi.", "It has no gap, as the valence and conduction bands overlap, by at least 0.12 eV.", "With spin–orbit coupling it has no gap, as the valence and conduction bands overlap by at least 0.07 eV. Without it there is none, as they overlap by at least 0.12 eV. The two overlaps come from different k-points, so a change in them needn't all be the coupling's.", "With spin–orbit coupling, Ir's spin density can point many ways within each atom, and r²SCAN has no unique form for that. The run with it takes the locally collinear form, which follows the spin's direction at each point. The gap and Ir's spin can depend strongly on that choice, and on the code. The projected form, which is the DFT code's default and takes only the spin along one axis, tends to give narrower gaps, and the multicollinear form wider ones. None is known to be the most accurate. We haven't tested this form's energies or densities of states against another code."]}, "run_times": {"relaxation_and_ground_state": ["The learned potential PET-MAD, first guess at the structure, which DFT may not use (12 atoms): 16 s on 4 vCPUs (AMD EPYC).", "r²SCAN single point, 3 runs (12 atoms): from 12 s (168 k-points, light settings) to 16 s (60 k-points, spin-polarised) on 4 vCPUs (AMD EPYC), summing to 42 s.", "r²SCAN single point, 11 runs (spin-polarised, light settings): from 9 s (12 atoms, 192 k-points) to 16 s (24 atoms, 96 k-points) on 16 vCPUs (AMD EPYC), summing to 2.1 min.", "r²SCAN relaxation, 5 runs (spin-polarised): from 17 s (12 atoms, 96 k-points, 6 steps) to 50 s (24 atoms, 250 k-points, 4 steps) on 16 vCPUs (AMD EPYC), summing to 2.6 min.", "r²SCAN single point with band energies, 3 runs (24 atoms, 250 k-points, spin-polarised): from 42 s (bands at 20 k-points) to 76 s (bands at 209 k-points) on 16 vCPUs (AMD EPYC), summing to 3.1 min.", "r²SCAN single point with band energies (24 atoms, 54 k-points, bands at 14 k-points, with the density of states on a finer mesh, spin-polarised): 97 s on 16 vCPUs (Intel Xeon).", "r²SCAN+SOC single point with band energies (24 atoms, 54 k-points, bands at 14 k-points, with a search for the band edges over many further k-points, with the density of states on a finer mesh): 6.9 min on 16 vCPUs (Intel Xeon).", "Together these used 4.4 vCPU-hours."]}}